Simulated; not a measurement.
{"material": "amorphous SiO₂/largely crystalline HfO₂ with an oxide layer of 75% U and 25% B", "family": "dipole layers between amorphous silica and largely crystalline hafnia", "design": {"dopant": "U", "codopant": "B", "share": 25}, "added_cations_1e14_per_cm2": {"B": 1.81, "U": 5.44}, "method": "Learned potentials made this structure. NEP89 quenched the two films, and PET-MAD relaxed them, and then, with every mass set to 25 u, melted the middle of the stack at 5000 K, held it at 3200 K for 4.5 ps, cooled it to 1400 K in 9 ps and then to 100 K, and relaxed it. r²SCAN at 500 eV (PAW, Γ point, dipole correction) then relaxed it for up to 12 steps, towards 0.12 eV/Å. Atoms tagged 0 stayed where the potentials put them, and those tagged 2 moved as one body. The undoped stacks' and crystalline oxides' values were calculated beforehand in the DFT code, with the same PAW files. A threshold shift is the vacuum step of a blank, which is the same stack with a layer of HfO₂, less this stack's.", "check_against_measurements": "This method missed its check: for six elements, differences between mean shifts were 0.32 V off, where 0.25 was allowed and predicting no change gives 0.44. That supports a large change's direction, and not its size. The other quantities are unchecked. No measured shift was compared for B. No measured shift was compared for U.", "limits": "There is no silicon channel, gate metal or fixed charge, and the layer was put at the interface by hand. The potentials have no explicit long-range electrostatics. PET-MAD's energies favour large dipoles more than r²SCAN's do, so it probably exaggerates differences between layers. The slab's free faces can set its gap. The melt's height is fixed by an assumed volume for each oxide, which the added thickness mostly repeats.", "note": "This is one small glass. Its step scatters from glass to glass by 0.6 to 1.2 V, depending on the layer, so only the mean of many is a prediction. A state's shares are as the DFT code divides it among the atoms, and another division would give other shares.", "zero_of_the_shifts": "The blank only adds HfO₂ to HfO₂, which should shift nothing, yet its vacuum step lies 0.26 ± 0.05 V from that of the stack with no layer, for an unknown cause. So the zero of these shifts is unsure by about that much, and those from the blank were mostly more negative than the measured ones.", "threshold_shift_of_all_cells_V": {"mean": -0.336, "standard_error": 0.064, "cells": 117, "mean_from_the_stack_with_no_layer": -0.076}, "r2SCAN": {"vacuum_step_hafnia_less_silica_eV": -0.393, "slab_gap_eV": 0.734, "highest_filled_state_shares": {"O": 0.95, "Si": 0.0, "Hf": 0.05, "B": 0.0, "U": 0.0}, "lowest_empty_state_shares": {"O": 0.1, "Si": 0.0, "Hf": 0.0, "B": 0.0, "U": 0.89}, "threshold_shift_V": -1.03, "largest_force_left_eV_per_angstrom": 0.102, "dopants": {"B": {"effective_coordination_number": 2.95, "oxygen_bond_angstrom": 1.376, "share_of_its_oxygens_on_Si": 0.5, "share_of_its_oxygens_on_Hf": 0.0}, "U": {"effective_coordination_number": 4.56, "oxygen_bond_angstrom": 2.022, "share_of_its_oxygens_on_Si": 0.34, "share_of_its_oxygens_on_Hf": 0.34}}, "Si_O_Si_bridges": 39, "oxygens_on_one_Si": 18, "O_O_bonds": 0}, "structure_from_the_learned_potentials": {"cell_angstrom": [10.5, 10.5, 30.0], "elements": "O O Si O O O O O O Si Si O Si Si Si O O O Si O O O Si O O O Si Si O O Si O O O Si O Si O O Si O O O O O Si O Si O Si Si O O Si Si Si O O O O O Si O O O O Si Si O O O O Hf Hf O Hf O O Hf O Hf O O Hf Hf O Hf O Hf O O O O O O Hf O O O O O Hf O Hf O O Hf Hf O O Hf O O O O O O O O O Hf O O O O Hf O O Hf Hf Hf O O Hf O Hf Hf O O O O O Hf O O O B O O O O O O O O O O U O O U U U O B O U O O U O O O", "tags": "10000100011111010100010000011110100100011101110110011100100100010010101011121212111122212122221111112211112121212221212212112212111122222222112211111111111111111111111111111", "positions_angstrom": [[5.154, 4.148, 10.084], [2.27, 1.735, 8.332], [4.449, 5.534, 6.134], [8.019, 7.15, 5.142], [8.524, 3.012, 6.366], [9.88, 6.029, 10.457], [5.318, 6.712, 5.394], [0.569, 9.319, 8.582], [6.514, 10.289, 7.632], [3.072, 0.836, 9.467], [4.747, 8.452, 17.366], [5.857, 8.774, 9.738], [0.727, 0.305, 11.219], [3.52, 8.303, 13.213], [6.81, 8.898, 8.45], [5.155, 4.258, 13.981], [5.598, 1.404, 5.769], [8.341, 9.037, 9.063], [6.651, 0.181, 6.034], [6.735, 7.722, 7.34], [9.37, 0.597, 7.785], [6.805, 7.701, 11.918], [8.494, 4.187, 7.479], [1.124, 5.967, 8.257], [9.398, 8.479, 6.833], [2.342, 7.92, 7.111], [1.857, 1.486, 6.744], [10.226, 3.096, 9.964], [4.387, 1.572, 10.042], [2.566, 4.728, 13.974], [9.401, 5.09, 11.712], [7.057, 4.287, 8.179], [8.113, 5.639, 12.447], [2.818, 5.676, 6.04], [5.484, 4.293, 8.524], [8.246, 3.035, 19.144], [4.62, 2.615, 6.267], [8.17, 0.663, 5.597], [8.886, 5.684, 7.063], [5.928, 8.931, 11.371], [1.997, 7.86, 12.595], [1.199, 5.765, 19.26], [1.88, 10.378, 6.512], [4.398, 8.752, 11.923], [9.99, 1.722, 17.266], [0.861, 5.741, 9.815], [4.791, 5.529, 7.73], [3.706, 3.592, 13.648], [6.641, 10.265, 11.91], [1.972, 9.331, 7.746], [1.638, 6.504, 6.791], [9.178, 10.338, 14.926], [1.13, 8.261, 19.18], [4.814, 2.832, 11.026], [9.27, 1.555, 6.462], [6.573, 7.714, 5.72], [1.046, 4.115, 10.096], [0.367, 1.914, 6.185], [4.869, 4.063, 5.534], [3.338, 7.682, 17.544], [4.868, 2.918, 7.868], [9.285, 6.987, 6.18], [3.149, 9.836, 8.738], [4.195, 7.222, 14.158], [9.59, 3.572, 8.507], [6.321, 9.27, 5.247], [7.81, 7.134, 13.024], [9.541, 9.507, 8.089], [2.243, 0.625, 10.842], [3.066, 2.214, 5.947], [0.327, 0.362, 12.802], [0.346, 6.641, 5.789], [4.832, 4.519, 20.681], [8.308, 4.396, 20.686], [10.055, 0.501, 21.14], [3.073, 0.738, 23.321], [6.56, 0.522, 21.197], [8.323, 9.829, 22.842], [6.636, 7.105, 19.431], [6.572, 7.424, 24.856], [3.352, 0.494, 15.411], [10.065, 3.229, 20.888], [3.027, 1.437, 17.265], [6.596, 1.886, 19.613], [10.073, 5.985, 23.332], [3.069, 4.611, 24.806], [8.326, 3.32, 24.429], [10.054, 5.738, 21.217], [4.824, 8.572, 24.426], [10.04, 8.481, 21.106], [1.324, 7.101, 23.04], [4.822, 1.856, 23.035], [4.823, 7.103, 23.038], [3.071, 9.862, 24.789], [5.292, 8.729, 18.904], [8.313, 9.633, 20.707], [4.85, 0.699, 19.277], [1.189, 0.18, 15.377], [4.93, 3.18, 19.074], [8.322, 5.816, 19.237], [10.071, 7.423, 24.855], [3.073, 5.984, 23.332], [3.168, 8.468, 20.675], [1.294, 4.367, 20.71], [6.551, 3.259, 21.052], [1.31, 3.066, 19.052], [6.572, 5.988, 23.329], [4.834, 9.709, 20.7], [10.077, 2.171, 24.849], [7.011, 6.832, 14.414], [8.323, 8.575, 24.427], [4.557, 9.749, 16.45], [8.328, 4.58, 22.849], [1.327, 1.855, 23.03], [1.318, 9.827, 22.842], [8.247, 0.569, 19.274], [6.575, 9.867, 24.798], [8.39, 8.285, 19.143], [4.828, 9.828, 22.843], [10.078, 4.613, 24.806], [1.329, 9.649, 20.689], [3.073, 2.168, 24.856], [6.587, 5.765, 21.141], [3.086, 3.176, 20.831], [4.819, 4.577, 22.85], [4.822, 3.32, 24.43], [5.946, 7.37, 17.009], [6.574, 4.614, 24.8], [2.845, 6.988, 19.323], [10.015, 7.089, 19.656], [9.986, 1.776, 19.421], [3.021, 5.682, 21.167], [8.322, 7.104, 23.038], [10.075, 0.736, 23.322], [6.573, 2.174, 24.852], [1.323, 8.571, 24.427], [6.573, 0.738, 23.324], [3.076, 7.421, 24.858], [10.072, 9.865, 24.797], [8.324, 1.855, 23.036], [4.203, 5.141, 16.413], [3.078, 0.438, 21.175], [1.326, 3.32, 24.428], [1.323, 4.576, 22.847], [9.202, 3.602, 11.126], [0.788, 2.864, 14.619], [7.918, 3.724, 15.692], [5.41, 0.584, 14.283], [4.796, 6.05, 19.341], [10.437, 1.488, 10.331], [7.006, 4.564, 16.188], [0.656, 9.109, 11.098], [1.114, 5.139, 16.505], [8.623, 1.785, 13.072], [3.618, 3.252, 12.039], [0.617, 7.58, 15.048], [1.724, 6.964, 10.468], [0.344, 9.166, 14.073], [1.279, 0.566, 19.262], [9.225, 4.095, 15.403], [5.494, 5.877, 15.394], [0.698, 5.092, 14.784], [6.924, 1.241, 13.463], [2.913, 9.572, 14.015], [1.459, 7.995, 11.318], [6.563, 8.457, 20.968], [3.07, 1.926, 19.142], [6.098, 2.44, 11.899], [0.084, 5.131, 12.88], [9.938, 1.709, 15.341], [3.437, 2.242, 14.496], [7.661, 2.367, 15.439], [9.162, 8.033, 13.238]]}, "structure_after_r2SCAN": {"cell_angstrom": [10.5, 10.5, 30.0], "elements": "O O Si O O O O O O Si Si O Si Si Si O O O Si O O O Si O O O Si Si O O Si O O O Si O Si O O Si O O O O O Si O Si O Si Si O O Si Si Si O O O O O Si O O O O Si Si O O O O Hf Hf O Hf O O Hf O Hf O O Hf Hf O Hf O Hf O O O O O O Hf O O O O O Hf O Hf O O Hf Hf O O Hf O O O O O O O O O Hf O O O O Hf O O Hf Hf Hf O O Hf O Hf Hf O O O O O Hf O O O B O O O O O O O O O O U O O U U U O B O U O O U O O O", "tags": "10000100011111010100010000011110100100011101110110011100100100010010101011121212111122212122221111112211112121212221212212112212111122222222112211111111111111111111111111111", "positions_angstrom": [[5.132, 4.176, 10.076], [2.27, 1.735, 8.332], [4.449, 5.534, 6.134], [8.019, 7.15, 5.142], [8.524, 3.012, 6.366], [9.686, 6.103, 10.286], [5.318, 6.712, 5.394], [0.569, 9.319, 8.582], [6.514, 10.289, 7.632], [3.025, 0.83, 9.479], [4.142, 8.83, 17.18], [5.786, 8.78, 9.685], [0.588, 0.403, 11.179], [3.318, 8.676, 13.141], [6.81, 8.898, 8.45], [4.875, 4.728, 13.786], [5.598, 1.404, 5.769], [8.336, 9.038, 9.067], [6.651, 0.181, 6.034], [6.735, 7.722, 7.34], [9.37, 0.597, 7.785], [6.45, 7.851, 12.009], [8.494, 4.187, 7.479], [1.124, 5.967, 8.257], [9.398, 8.479, 6.833], [2.342, 7.92, 7.111], [1.857, 1.486, 6.744], [10.133, 3.194, 10.0], [4.298, 1.604, 10.098], [2.272, 4.887, 13.832], [9.172, 5.246, 11.588], [7.057, 4.287, 8.179], [7.862, 5.825, 12.26], [2.818, 5.676, 6.04], [5.484, 4.293, 8.524], [7.558, 3.546, 18.912], [4.62, 2.615, 6.267], [8.17, 0.663, 5.597], [8.886, 5.684, 7.063], [5.735, 9.088, 11.293], [1.849, 8.037, 12.564], [0.496, 6.288, 18.988], [1.88, 10.378, 6.512], [4.181, 9.101, 11.819], [9.471, 2.03, 17.065], [0.729, 5.82, 9.794], [4.791, 5.529, 7.73], [3.528, 3.865, 13.522], [6.58, 10.394, 11.705], [1.972, 9.331, 7.746], [1.638, 6.504, 6.791], [8.839, 10.47, 14.699], [0.432, 8.788, 18.94], [4.682, 2.915, 11.026], [9.27, 1.555, 6.462], [6.573, 7.714, 5.72], [0.934, 4.221, 10.18], [0.367, 1.914, 6.185], [4.869, 4.063, 5.534], [2.699, 8.123, 17.27], [4.868, 2.918, 7.868], [9.285, 6.987, 6.18], [3.149, 9.836, 8.738], [4.065, 7.668, 14.111], [9.59, 3.572, 8.507], [6.321, 9.27, 5.247], [7.587, 7.274, 12.958], [9.541, 9.507, 8.089], [2.123, 0.622, 10.812], [3.066, 2.214, 5.947], [0.142, 0.538, 12.745], [0.346, 6.641, 5.789], [4.104, 5.04, 20.466], [7.602, 4.924, 20.462], [9.34, 1.049, 20.898], [2.348, 1.305, 23.088], [5.842, 1.074, 20.95], [7.598, 10.397, 22.609], [5.945, 7.607, 19.261], [5.846, 7.992, 24.622], [2.874, 0.877, 15.355], [9.356, 3.77, 20.665], [2.358, 1.889, 17.044], [5.881, 2.413, 19.373], [9.347, 6.553, 23.099], [2.344, 5.179, 24.573], [7.601, 3.888, 24.195], [9.344, 6.286, 20.971], [4.099, 9.14, 24.193], [9.334, 9.024, 20.866], [0.599, 7.669, 22.807], [4.096, 2.423, 22.802], [4.098, 7.671, 22.804], [2.346, 10.429, 24.556], [4.56, 9.177, 18.725], [7.593, 10.17, 20.488], [4.139, 1.187, 19.033], [0.778, 0.351, 15.337], [4.166, 3.671, 18.862], [7.62, 6.327, 19.0], [9.346, 7.991, 24.622], [2.348, 6.552, 23.099], [2.445, 9.024, 20.452], [0.577, 4.917, 20.482], [5.836, 3.799, 20.79], [0.614, 3.558, 18.848], [5.847, 6.555, 23.096], [4.14, 10.221, 20.49], [9.352, 2.738, 24.616], [6.962, 7.017, 14.426], [7.598, 9.143, 24.194], [4.098, 10.172, 16.298], [7.603, 5.147, 22.616], [0.602, 2.423, 22.797], [0.593, 10.394, 22.609], [7.536, 1.086, 19.033], [5.85, 10.435, 24.565], [7.665, 8.809, 18.943], [4.103, 10.396, 22.61], [9.352, 5.181, 24.573], [0.612, 10.158, 20.475], [2.348, 2.735, 24.622], [5.881, 6.298, 20.918], [2.362, 3.745, 20.63], [4.093, 5.145, 22.616], [4.097, 3.888, 24.197], [5.39, 7.772, 16.908], [5.848, 5.182, 24.567], [2.14, 7.52, 19.106], [9.304, 7.628, 19.422], [9.276, 2.3, 19.229], [2.283, 6.253, 20.917], [7.596, 7.672, 22.805], [9.35, 1.304, 23.089], [5.848, 2.741, 24.618], [0.598, 9.138, 24.194], [5.848, 1.306, 23.09], [2.35, 7.989, 24.625], [9.347, 10.433, 24.564], [7.599, 2.422, 22.802], [3.888, 5.522, 16.203], [2.37, 1.018, 20.911], [0.6, 3.887, 24.195], [0.598, 5.143, 22.614], [9.04, 3.72, 11.09], [0.528, 3.026, 14.451], [7.618, 3.899, 15.558], [5.248, 0.526, 14.023], [4.082, 6.547, 19.128], [10.339, 1.592, 10.317], [6.698, 4.739, 16.022], [0.43, 9.218, 11.108], [0.956, 5.149, 16.35], [8.448, 1.968, 13.043], [3.444, 3.421, 11.941], [0.311, 7.784, 14.978], [1.507, 7.074, 10.484], [0.07, 9.32, 13.952], [0.594, 1.069, 19.039], [8.949, 4.262, 15.268], [5.265, 6.203, 15.29], [0.432, 5.225, 14.67], [6.774, 1.232, 13.377], [2.567, 9.909, 13.891], [1.266, 8.116, 11.31], [5.855, 9.001, 20.776], [2.354, 2.393, 18.988], [5.904, 2.558, 12.003], [-0.18, 5.381, 12.773], [9.614, 1.882, 15.175], [3.411, 2.527, 14.416], [7.371, 2.536, 15.313], [8.947, 8.185, 13.066]]}, "run_times": ["melt and quench of 2 cells with the learned potential PET-MAD, 64 runs (173 atoms): 2,401 to 6,276 s each on 4 vCPUs (AMD EPYC, Intel Xeon).", "r²SCAN relaxation, 126 runs (173 atoms): 574 to 7,458 s each on 16 vCPUs (AMD EPYC, Intel Xeon).", "HSE06 single point, 4 runs (173 atoms): 693 to 2,666 s each on 16 vCPUs (AMD EPYC, Intel Xeon)."]}